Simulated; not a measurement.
{"formula": "Sr3TiMo2O9", "space_group": "C2", "property": "band gap", "method": {"name": "HSE06, without phonons or spin–orbit coupling", "program": "dft", "known_error": "In our one test on a magnet of a 4d or 5d metal HSE06's gap was about 2 eV wider than the measured one, and in 44 magnetic insulators of 3d metals it missed by 0.7 eV on average."}, "notes": ["Those differ slightly, which adds to the error of any difference between the runs, and can by itself fail a check.", "Whether the gap is direct is judged in the zone of the magnetic cell, which is twice as large as the crystal's primitive cell and folds its bands.", "An atomic sphere holds only a third to three quarters of a 4d or 5d ion's spin.", "The remaining notes are on the crystal's structure and ground state.", "The gap in r²SCAN+U may be too narrow, but a U on Mo or W can also open a gap in a crystal that is really a metal.", "r²SCAN+U can choose the wrong magnetic order, or give one to a crystal that really has none.", "With a U, an order of the d orbitals can distort a crystal far more than it really does."], "caution": "Some of these results are doubtful; see the notes after them.", "structure": {"cell": {"a": 9.69, "b": 5.657, "c": 6.905, "beta": 90.84}, "sites": [["Sr", "2a", 0, 0, 0], ["Sr", "4c", 0.1676, 0.4997, 0.6628], ["Ti", "2b", 0, 0.0013, 0.5], ["Mo", "4c", 0.1659, 0.4995, 0.1687], ["O", "2a", 0, 0.5075, 0], ["O", "4c", 0.0793, 0.2364, 0.336], ["O", "4c", 0.0807, 0.746, 0.3377], ["O", "4c", 0.1675, 0.9919, 0.6615], ["O", "4c", 0.2479, 0.2588, 0.9975]], "relaxed_in": "r²SCAN+U (U = 1.4 eV on Ti and 2.7 eV on Mo)", "starting_structure": "a guess, made by putting other elements into another crystal's structure, and relaxing or resizing it with learned potentials"}, "values": {"band_gap_eV": 1.22, "gap_type": "indirect", "least_direct_gap_eV": 1.33, "sizes_of_the_largest_moments_within_atomic_spheres_μB": {"Mo": 0.94}}, "ground_state": {"method": "r²SCAN+U", "program": "dft", "energy_above_hull_meV_per_atom": 9, "band_gap_eV": 1.08, "magnetic_order": "antiferromagnetic"}, "notes_on_the_results": {"notes": ["HSE06 can hold up moments and open a false gap in a compound of a 4d or 5d metal that is really a metal, as many ruthenates and molybdates are.", "The remaining notes are on the crystal's structure and ground state.", "The crystal's relaxation began in space group P-3m1 with 15 atoms in the primitive cell, and didn't keep that symmetry."]}, "run_times": {"this_property": ["HSE06 single point with band energies (30 atoms, 30 k-points, bands at 10 k-points, spin-polarised): 5.2 min on 16 vCPUs (AMD EPYC).", "PBEsol+U single point, 2 runs (30 atoms, 12 k-points, spin-polarised): 28 to 32 s each on 4 vCPUs (AMD EPYC).", "PBEsol+U search for the lowest filling of the orbitals (30 atoms, 12 k-points, spin-polarised, light settings): 3.2 min on 4 vCPUs (AMD EPYC).", "HSE06 single point with band energies (30 atoms, 30 k-points, bands at 10 k-points, spin-polarised): 21 min on 16 vCPUs (AMD EPYC).", "Together these used 7.3 vCPU-hours."]}}